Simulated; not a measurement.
{"material": "amorphous Zr₀.₉Al₀.₁O₁.₉₅ on 3C-SiC", "family": "amorphous insulators on silicon, germanium and other cubic channels", "design": {"channel": "3C-SiC", "host": "Zr", "guest": "Al", "share": 0.1, "nitrogen": 0}, "what": "one periodic stack of amorphous Zr₀.₉Al₀.₁O₁.₉₅ and 3C-SiC(001), with two interfaces", "formula": "Al2Zr22C60O67Si70", "method": "A stack is periodic, with two abrupt interfaces on 3C-SiC(001), and has no native oxide, interlayer, hydrogen or fixed charge. Both of the channel's faces end in Si. The insulator has just enough extra anions to take the electrons of the faces' cut bonds. The insulator was melted and quenched between the faces by the learned potential PET-MAD, with every mass set to 25 u, under restraints that keep the channel whole, its back bonds free of anions, the anions apart and the film unpolarised. Then r²SCAN relaxed it for up to about eight steps at one k-point, with the channel's inner planes held, and lined up the two sides by the potentials at their atoms. The insulator's edges are medians over 6 cells of the glass alone, which PET-MAD quenched and r²SCAN relaxed. They are from PBE0 with 1/ε∞ of exact exchange, in one snapshot of PET-MAD's zero-point and 300 K vibrations. The channel's edges are HSE06's at r²SCAN's lattice, with the valence edge raised as spin–orbit coupling raises r²SCAN's. The code is our DFT code, but for the channel's lattice and spin–orbit shift and the glass's ε∞, which are VASP's.", "check_against_measurements": {"summary": "This method failed its check, against internal photoemission from one group on 12 channels and photoemission from seven groups on silicon. Between channels, a change in the insulator's conduction edge over the channel's valence edge was 0.68 eV off (root mean square), where 0.5 was allowed and predicting no change gives 0.70. A change of insulator was 0.69 eV off for electrons, against 0.64, and 0.87 for holes, against 0.92. Without silica, both were about twice as far off as predicting no change. Against internal photoemission, the conduction edges of insulators other than silica lay 0.5 eV too low on silicon, on average, and 0.5 eV too high on germanium. Barriers for holes were 0.7 eV too high on average, and Al₂O₃'s and HfO₂'s on silicon 0.9 to 2.3 eV too high. Nine of the alloy channels weren't compared, SiGe among them. The channel's gap, which the barrier for electrons subtracts, is unchecked, as are the density, the permittivity and the bonds.", "properties": {}}, "caveats": ["The potential feels no long-range field, and it sets where the ions near the interface end up, and so the interface's dipole. Melting eight pairs again in r²SCAN moved their mean barriers by up to 0.7 eV, and the standard errors leave that out.", "A stack has a gap if r²SCAN gives it over 0.3 eV at its one k-point. The others are averaged in, and the mean is unsound if they are the majority.", "By our own rule, a cell is partly crystallised if its cations' strongest Bragg peak is over half a perfect crystal's. Glassy ones have 0.15 to 0.4 of it, and some lie between.", "The hybrid's gaps of these glasses can miss those of real films by about 2 eV either way. Silica's is 9.9 eV against a measured 8.9 (Afanas'ev and Stesmans, 2000)."], "this_stack": {"electron_barrier_ev": 2.077, "hole_barrier_ev": 1.347, "r2scan_gap_at_one_k_point_ev": 2.624}, "mean_of_all_stacks": {"electron_barrier_ev": 2.302, "hole_barrier_ev": 1.122, "percent_with_a_gap": 100.0}, "partly_crystallised": false, "strongest_bragg_peak_of_the_cations": 0.48, "mean_atom_of_the_channel_faces": {"bonds_to_insulator_anions": 2.05, "bonds_to_insulator_cations": 0.0, "bonds_along_the_face": 0.0, "share_with_under_four_bonds": 0.0}, "largest_force_left_ev_angstrom": 0.118, "quench_ps": 13.8, "structure_from_learned_potential": {"lattice_angstrom": [[8.708, 4.354, 0.0], [-4.354, 8.708, 0.0], [0.0, 0.0, 28.23]], "sites_fractional": [["Si", 0.9884, 0.991, 0.459], ["Si", 0.2667, 0.0962, 0.4663], ["Si", 0.1916, 0.3929, 0.4585], ["Si", 0.5053, 0.5208, 0.4745], ["Si", 0.4223, 0.8227, 0.4678], ["Si", 0.7113, 0.9028, 0.4588], ["Si", 0.6281, 0.2159, 0.471], ["Si", 0.9129, 0.303, 0.4582], ["Si", 0.8, 0.5957, 0.4569], ["Si", 0.0814, 0.6812, 0.4653], ["C", 0.2442, 0.2435, 0.4236], ["C", 0.3503, 0.9574, 0.4278], ["C", 0.4475, 0.6589, 0.4301], ["C", 0.5486, 0.3555, 0.4311], ["C", 0.6502, 0.0578, 0.4268], ["C", 0.7515, 0.7505, 0.4215], ["C", 0.8539, 0.4481, 0.4204], ["C", 0.9534, 0.1467, 0.4222], ["C", 0.0495, 0.8395, 0.4251], ["C", 0.1467, 0.5472, 0.4234], ["Si", 0.0995, 0.1981, 0.3836], ["Si", 0.2011, 0.8973, 0.387], ["Si", 0.3008, 0.6025, 0.3876], ["Si", 0.4025, 0.2992, 0.3887], ["Si", 0.5, 0.006, 0.3872], ["Si", 0.5972, 0.7007, 0.3861], ["Si", 0.6961, 0.3994, 0.3866], ["Si", 0.799, 0.1015, 0.3852], ["Si", 0.9012, 0.7981, 0.3842], ["Si", 0.0007, 0.5, 0.3834], ["C", 0.15, 0.05, 0.347], ["C", 0.45, 0.15, 0.347], ["C", 0.35, 0.45, 0.347], ["C", 0.65, 0.55, 0.347], ["C", 0.55, 0.85, 0.347], ["C", 0.85, 0.95, 0.347], ["C", 0.75, 0.25, 0.347], ["C", 0.05, 0.35, 0.347], ["C", 0.95, 0.65, 0.347], ["C", 0.25, 0.75, 0.347], ["Si", 0.0, 0.0, 0.3085], ["Si", 0.3, 0.1, 0.3085], ["Si", 0.2, 0.4, 0.3085], ["Si", 0.5, 0.5, 0.3085], ["Si", 0.4, 0.8, 0.3085], ["Si", 0.7, 0.9, 0.3085], ["Si", 0.6, 0.2, 0.3085], ["Si", 0.9, 0.3, 0.3085], ["Si", 0.8, 0.6, 0.3085], ["Si", 0.1, 0.7, 0.3085], ["C", 0.25, 0.25, 0.2699], ["C", 0.35, 0.95, 0.2699], ["C", 0.45, 0.65, 0.2699], ["C", 0.55, 0.35, 0.2699], ["C", 0.65, 0.05, 0.2699], ["C", 0.75, 0.75, 0.2699], ["C", 0.85, 0.45, 0.2699], ["C", 0.95, 0.15, 0.2699], ["C", 0.05, 0.85, 0.2699], ["C", 0.15, 0.55, 0.2699], ["Si", 0.1, 0.2, 0.2314], ["Si", 0.2, 0.9, 0.2314], ["Si", 0.3, 0.6, 0.2314], ["Si", 0.4, 0.3, 0.2314], ["Si", 0.5, 1.0, 0.2314], ["Si", 0.6, 0.7, 0.2314], ["Si", 0.7, 0.4, 0.2314], ["Si", 0.8, 0.1, 0.2314], ["Si", 0.9, 0.8, 0.2314], ["Si", 1.0, 0.5, 0.2314], ["C", 0.15, 0.05, 0.1928], ["C", 0.45, 0.15, 0.1928], ["C", 0.35, 0.45, 0.1928], ["C", 0.65, 0.55, 0.1928], ["C", 0.55, 0.85, 0.1928], ["C", 0.85, 0.95, 0.1928], ["C", 0.75, 0.25, 0.1928], ["C", 0.05, 0.35, 0.1928], ["C", 0.95, 0.65, 0.1928], ["C", 0.25, 0.75, 0.1928], ["Si", 0.0, 0.0, 0.1542], ["Si", 0.3, 0.1, 0.1542], ["Si", 0.2, 0.4, 0.1542], ["Si", 0.5, 0.5, 0.1542], ["Si", 0.4, 0.8, 0.1542], ["Si", 0.7, 0.9, 0.1542], ["Si", 0.6, 0.2, 0.1542], ["Si", 0.9, 0.3, 0.1542], ["Si", 0.8, 0.6, 0.1542], ["Si", 0.1, 0.7, 0.1542], ["C", 0.25, 0.25, 0.1157], ["C", 0.35, 0.95, 0.1157], ["C", 0.45, 0.65, 0.1157], ["C", 0.55, 0.35, 0.1157], ["C", 0.65, 0.05, 0.1157], ["C", 0.75, 0.75, 0.1157], ["C", 0.85, 0.45, 0.1157], ["C", 0.95, 0.15, 0.1157], ["C", 0.05, 0.85, 0.1157], ["C", 0.15, 0.55, 0.1157], ["Si", 0.1014, 0.2022, 0.0773], ["Si", 0.1992, 0.9004, 0.0801], ["Si", 0.2983, 0.5985, 0.0756], ["Si", 0.4023, 0.3026, 0.0756], ["Si", 0.4999, 0.0011, 0.0804], ["Si", 0.5997, 0.6998, 0.0776], ["Si", 0.6999, 0.4022, 0.0734], ["Si", 0.7999, 0.1037, 0.0778], ["Si", 0.8984, 0.7989, 0.0794], ["Si", 0.9993, 0.4988, 0.0745], ["C", 0.151, 0.0479, 0.0424], ["C", 0.4532, 0.1462, 0.0417], ["C", 0.3525, 0.4518, 0.0308], ["C", 0.649, 0.5557, 0.0331], ["C", 0.5468, 0.8538, 0.0431], ["C", 0.8498, 0.9495, 0.0436], ["C", 0.7519, 0.2515, 0.0333], ["C", 0.0558, 0.3473, 0.0335], ["C", 0.9423, 0.6536, 0.0382], ["C", 0.2446, 0.7541, 0.041], ["Si", 0.0003, 0.9933, 0.007], ["Si", 0.3036, 0.0894, 0.0064], ["Si", 0.2112, 0.3776, 0.9906], ["Si", 0.4941, 0.5385, 0.9926], ["Si", 0.3935, 0.8164, 0.0062], ["Si", 0.6981, 0.9045, 0.0079], ["Si", 0.6006, 0.1744, 0.9998], ["Si", 0.9159, 0.2724, 0.9944], ["Si", 0.7932, 0.6293, 0.9951], ["Si", 0.0903, 0.7208, 0.004], ["O", 0.3575, 0.8636, 0.5191], ["O", 0.3002, 0.5875, 0.7824], ["O", 0.6578, 0.0333, 0.9755], ["O", 0.0818, 0.3783, 0.7886], ["O", 0.0943, 0.8283, 0.7897], ["O", 0.0222, 0.4601, 0.6861], ["O", 0.8573, 0.4976, 0.6193], ["O", 0.8331, 0.3073, 0.7256], ["O", 0.5357, 0.9826, 0.5838], ["Zr", 0.5122, 0.5785, 0.767], ["O", 0.6075, 0.3444, 0.8728], ["Zr", 0.5289, 0.7921, 0.5712], ["Zr", 0.9099, 0.7244, 0.8136], ["O", 0.6365, 0.3871, 0.6663], ["O", 0.5293, 0.4936, 0.9379], ["Zr", 0.5473, 0.8652, 0.8347], ["O", 0.8965, 0.586, 0.7632], ["O", 0.2228, 0.4198, 0.9319], ["O", 0.9324, 0.6374, 0.4888], ["O", 0.6894, 0.9548, 0.6914], ["O", 0.7377, 0.777, 0.9751], ["O", 0.5263, 0.2391, 0.9555], ["O", 0.106, 0.542, 0.5931], ["Zr", 0.1785, 0.4656, 0.7338], ["O", 0.3547, 0.5433, 0.6844], ["O", 0.4353, 0.6878, 0.9743], ["O", 0.4711, 0.5974, 0.5291], ["O", 0.7068, 0.7444, 0.607], ["O", 0.4238, 0.1403, 0.6572], ["Al", 0.0197, 0.4122, 0.6257], ["O", 0.2645, 0.9345, 0.7003], ["Zr", 0.6658, 0.5409, 0.8763], ["O", 0.7834, 0.2595, 0.4896], ["O", 0.0461, 0.861, 0.976], ["O", 0.6666, 0.4593, 0.7975], ["Zr", 0.0139, 0.5096, 0.9116], ["Zr", 0.1757, 0.8677, 0.5614], ["O", 0.3157, 0.1614, 0.5147], ["O", 0.2591, 0.2181, 0.9731], ["Zr", 0.2416, 0.7354, 0.8267], ["Zr", 0.2929, 0.5229, 0.5599], ["O", 0.2363, 0.2836, 0.7002], ["O", 0.8473, 0.9527, 0.4879], ["Zr", 0.4254, 0.1533, 0.5736], ["Zr", 0.5553, 0.2502, 0.808], ["O", 0.735, 0.7534, 0.8506], ["O", 0.3491, 0.9534, 0.9762], ["O", 0.0582, 0.2416, 0.6206], ["O", 0.5824, 0.1332, 0.7439], ["O", 0.0764, 0.666, 0.8627], ["O", 0.3214, 0.437, 0.4923], ["O", 0.1077, 0.6073, 0.9646], ["O", 0.0518, 0.3498, 0.4886], ["Zr", 0.0201, 0.8459, 0.7178], ["O", 0.585, 0.846, 0.4925], ["O", 0.456, 0.3805, 0.7507], ["Zr", 0.4809, 0.9864, 0.7057], ["O", 0.3759, 0.3628, 0.5985], ["O", 0.8718, 0.7376, 0.6763], ["O", 0.8717, 0.5017, 0.8558], ["O", 0.5642, 0.1988, 0.5228], ["O", 0.8575, 0.8913, 0.7654], ["O", 0.9528, 0.1188, 0.9747], ["O", 0.1458, 0.6798, 0.7141], ["O", 0.7971, 0.1872, 0.8031], ["O", 0.3307, 0.7159, 0.5936], ["O", 0.6721, 0.5472, 0.4882], ["Zr", 0.2888, 0.7382, 0.6664], ["O", 0.8202, 0.5708, 0.9415], ["O", 0.9961, 0.0499, 0.701], ["O", 0.4918, 0.8109, 0.6615], ["O", 0.5029, 0.6283, 0.8412], ["O", 0.3746, 0.2643, 0.8437], ["Zr", 0.9287, 0.6997, 0.6062], ["O", 0.5724, 0.0588, 0.8365], ["O", 0.3585, 0.8603, 0.8617], ["O", 0.6482, 0.6365, 0.7123], ["Zr", 0.7965, 0.0932, 0.738], ["O", 0.935, 0.3469, 0.9442], ["O", 0.9786, 0.832, 0.5563], ["Al", 0.6817, 0.7795, 0.6714], ["O", 0.105, 0.809, 0.6339], ["Zr", 0.8005, 0.4924, 0.6907], ["O", 0.1241, 0.0217, 0.492], ["Zr", 0.4135, 0.3257, 0.907], ["O", 0.1807, 0.6837, 0.5111], ["O", 0.244, 0.0356, 0.5972], ["Zr", 0.8806, 0.3765, 0.794], ["O", 0.4873, 0.8267, 0.7673], ["Zr", 0.1686, 0.1234, 0.6613], ["Zr", 0.4453, 0.3495, 0.676]]}, "structure_after_r2scan": {"lattice_angstrom": [[8.708, 4.354, 0.0], [-4.354, 8.708, 0.0], [0.0, 0.0, 28.23]], "sites_fractional": [["Si", 0.9896, 0.9904, 0.4585], ["Si", 0.2676, 0.096, 0.4664], ["Si", 0.1882, 0.3916, 0.4584], ["Si", 0.5126, 0.5219, 0.4731], ["Si", 0.423, 0.8212, 0.4681], ["Si", 0.7126, 0.9017, 0.4584], ["Si", 0.6276, 0.212, 0.4698], ["Si", 0.9107, 0.3016, 0.4574], ["Si", 0.8038, 0.5962, 0.4558], ["Si", 0.0844, 0.682, 0.4642], ["C", 0.2437, 0.243, 0.4236], ["C", 0.3507, 0.9563, 0.4281], ["C", 0.4486, 0.6587, 0.4299], ["C", 0.5483, 0.3549, 0.4313], ["C", 0.6506, 0.0561, 0.4262], ["C", 0.7529, 0.7504, 0.421], ["C", 0.8543, 0.4475, 0.4198], ["C", 0.953, 0.1459, 0.4219], ["C", 0.0503, 0.8399, 0.4244], ["C", 0.1476, 0.5463, 0.4229], ["Si", 0.0995, 0.1978, 0.3837], ["Si", 0.2016, 0.8977, 0.3869], ["Si", 0.3014, 0.6017, 0.3877], ["Si", 0.4016, 0.2991, 0.3888], ["Si", 0.5, 0.0049, 0.3872], ["Si", 0.5979, 0.701, 0.386], ["Si", 0.6966, 0.3993, 0.3866], ["Si", 0.7989, 0.101, 0.3852], ["Si", 0.9021, 0.7981, 0.3839], ["Si", 0.0013, 0.4999, 0.3833], ["C", 0.15, 0.05, 0.347], ["C", 0.45, 0.15, 0.347], ["C", 0.35, 0.45, 0.347], ["C", 0.65, 0.55, 0.347], ["C", 0.55, 0.85, 0.347], ["C", 0.85, 0.95, 0.347], ["C", 0.75, 0.25, 0.347], ["C", 0.05, 0.35, 0.347], ["C", 0.95, 0.65, 0.347], ["C", 0.25, 0.75, 0.347], ["Si", 0.0, 0.0, 0.3085], ["Si", 0.3, 0.1, 0.3085], ["Si", 0.2, 0.4, 0.3085], ["Si", 0.5, 0.5, 0.3085], ["Si", 0.4, 0.8, 0.3085], ["Si", 0.7, 0.9, 0.3085], ["Si", 0.6, 0.2, 0.3085], ["Si", 0.9, 0.3, 0.3085], ["Si", 0.8, 0.6, 0.3085], ["Si", 0.1, 0.7, 0.3085], ["C", 0.25, 0.25, 0.2699], ["C", 0.35, 0.95, 0.2699], ["C", 0.45, 0.65, 0.2699], ["C", 0.55, 0.35, 0.2699], ["C", 0.65, 0.05, 0.2699], ["C", 0.75, 0.75, 0.2699], ["C", 0.85, 0.45, 0.2699], ["C", 0.95, 0.15, 0.2699], ["C", 0.05, 0.85, 0.2699], ["C", 0.15, 0.55, 0.2699], ["Si", 0.1, 0.2, 0.2314], ["Si", 0.2, 0.9, 0.2314], ["Si", 0.3, 0.6, 0.2314], ["Si", 0.4, 0.3, 0.2314], ["Si", 0.5, 1.0, 0.2314], ["Si", 0.6, 0.7, 0.2314], ["Si", 0.7, 0.4, 0.2314], ["Si", 0.8, 0.1, 0.2314], ["Si", 0.9, 0.8, 0.2314], ["Si", 1.0, 0.5, 0.2314], ["C", 0.15, 0.05, 0.1928], ["C", 0.45, 0.15, 0.1928], ["C", 0.35, 0.45, 0.1928], ["C", 0.65, 0.55, 0.1928], ["C", 0.55, 0.85, 0.1928], ["C", 0.85, 0.95, 0.1928], ["C", 0.75, 0.25, 0.1928], ["C", 0.05, 0.35, 0.1928], ["C", 0.95, 0.65, 0.1928], ["C", 0.25, 0.75, 0.1928], ["Si", 0.0, 0.0, 0.1542], ["Si", 0.3, 0.1, 0.1542], ["Si", 0.2, 0.4, 0.1542], ["Si", 0.5, 0.5, 0.1542], ["Si", 0.4, 0.8, 0.1542], ["Si", 0.7, 0.9, 0.1542], ["Si", 0.6, 0.2, 0.1542], ["Si", 0.9, 0.3, 0.1542], ["Si", 0.8, 0.6, 0.1542], ["Si", 0.1, 0.7, 0.1542], ["C", 0.25, 0.25, 0.1157], ["C", 0.35, 0.95, 0.1157], ["C", 0.45, 0.65, 0.1157], ["C", 0.55, 0.35, 0.1157], ["C", 0.65, 0.05, 0.1157], ["C", 0.75, 0.75, 0.1157], ["C", 0.85, 0.45, 0.1157], ["C", 0.95, 0.15, 0.1157], ["C", 0.05, 0.85, 0.1157], ["C", 0.15, 0.55, 0.1157], ["Si", 0.1015, 0.2015, 0.0769], ["Si", 0.1993, 0.9001, 0.0797], ["Si", 0.2987, 0.5986, 0.0752], ["Si", 0.4021, 0.3022, 0.0752], ["Si", 0.5, 0.001, 0.0801], ["Si", 0.5994, 0.6996, 0.0771], ["Si", 0.7002, 0.4018, 0.0733], ["Si", 0.8004, 0.1026, 0.0776], ["Si", 0.8984, 0.7984, 0.0791], ["Si", 0.9995, 0.4983, 0.0743], ["C", 0.1514, 0.0473, 0.0417], ["C", 0.4535, 0.1458, 0.0413], ["C", 0.3525, 0.4519, 0.0302], ["C", 0.6489, 0.555, 0.0325], ["C", 0.5469, 0.8538, 0.0428], ["C", 0.8505, 0.9487, 0.0432], ["C", 0.7525, 0.2505, 0.0336], ["C", 0.0555, 0.3466, 0.033], ["C", 0.9427, 0.653, 0.038], ["C", 0.2452, 0.754, 0.0406], ["Si", 0.0011, 0.9913, 0.0062], ["Si", 0.3045, 0.0888, 0.0058], ["Si", 0.2103, 0.3785, 0.9902], ["Si", 0.4941, 0.5376, 0.9916], ["Si", 0.3943, 0.8158, 0.0058], ["Si", 0.6984, 0.9042, 0.0077], ["Si", 0.6016, 0.1749, 0.0001], ["Si", 0.9147, 0.2704, 0.9943], ["Si", 0.793, 0.6294, 0.9949], ["Si", 0.0912, 0.7183, 0.0037], ["O", 0.3631, 0.8604, 0.5205], ["O", 0.3012, 0.5796, 0.7807], ["O", 0.6577, 0.0335, 0.9758], ["O", 0.0829, 0.3684, 0.7872], ["O", 0.1004, 0.8107, 0.7883], ["O", 0.0269, 0.4481, 0.6848], ["O", 0.861, 0.488, 0.619], ["O", 0.8401, 0.2954, 0.7249], ["O", 0.5427, 0.9764, 0.5838], ["Zr", 0.513, 0.5657, 0.7635], ["O", 0.6044, 0.3393, 0.8711], ["Zr", 0.5332, 0.7867, 0.5718], ["Zr", 0.9136, 0.7129, 0.8128], ["O", 0.6404, 0.3761, 0.6671], ["O", 0.5255, 0.4938, 0.9359], ["Zr", 0.5519, 0.8552, 0.8315], ["O", 0.8995, 0.5752, 0.7623], ["O", 0.2182, 0.414, 0.9302], ["O", 0.9359, 0.6371, 0.4873], ["O", 0.6946, 0.944, 0.6907], ["O", 0.7379, 0.777, 0.9747], ["O", 0.534, 0.2438, 0.9553], ["O", 0.1102, 0.5316, 0.5917], ["Zr", 0.1821, 0.4544, 0.7333], ["O", 0.368, 0.5354, 0.6866], ["O", 0.4363, 0.6878, 0.9737], ["O", 0.4734, 0.5892, 0.5279], ["O", 0.7132, 0.7363, 0.6058], ["O", 0.427, 0.1291, 0.6563], ["Al", 0.0229, 0.4021, 0.6243], ["O", 0.271, 0.9222, 0.6987], ["Zr", 0.6647, 0.5342, 0.8751], ["O", 0.7809, 0.2593, 0.4887], ["O", 0.0466, 0.8583, 0.9753], ["O", 0.6685, 0.4467, 0.7941], ["Zr", 0.0118, 0.5049, 0.9124], ["Zr", 0.1779, 0.8593, 0.561], ["O", 0.316, 0.1584, 0.5152], ["O", 0.2639, 0.2188, 0.9724], ["Zr", 0.2461, 0.7219, 0.8275], ["Zr", 0.2988, 0.5114, 0.5599], ["O", 0.2385, 0.2744, 0.6984], ["O", 0.849, 0.9511, 0.4871], ["Zr", 0.4292, 0.1447, 0.5731], ["Zr", 0.5526, 0.2415, 0.8072], ["O", 0.7362, 0.7422, 0.8488], ["O", 0.3499, 0.9526, 0.9757], ["O", 0.0634, 0.232, 0.619], ["O", 0.5869, 0.1277, 0.7412], ["O", 0.0773, 0.6553, 0.8623], ["O", 0.3133, 0.4309, 0.4937], ["O", 0.1115, 0.6006, 0.9655], ["O", 0.0479, 0.3471, 0.4877], ["Zr", 0.0269, 0.8339, 0.7175], ["O", 0.5868, 0.8445, 0.4919], ["O", 0.4506, 0.3666, 0.7513], ["Zr", 0.4873, 0.9754, 0.7048], ["O", 0.383, 0.3539, 0.599], ["O", 0.8766, 0.729, 0.6757], ["O", 0.871, 0.493, 0.855], ["O", 0.5643, 0.1868, 0.5213], ["O", 0.8644, 0.881, 0.7646], ["O", 0.9548, 0.1177, 0.9742], ["O", 0.1489, 0.6663, 0.7116], ["O", 0.8036, 0.1746, 0.8023], ["O", 0.3361, 0.7051, 0.5931], ["O", 0.6767, 0.5487, 0.4874], ["Zr", 0.2952, 0.7272, 0.6658], ["O", 0.8215, 0.5712, 0.9412], ["O", 0.0012, 0.0371, 0.6993], ["O", 0.4987, 0.8014, 0.6591], ["O", 0.5042, 0.62, 0.8376], ["O", 0.3746, 0.2514, 0.8442], ["Zr", 0.9327, 0.6906, 0.6057], ["O", 0.5754, 0.0491, 0.8328], ["O", 0.3645, 0.8523, 0.8591], ["O", 0.6534, 0.6264, 0.7105], ["Zr", 0.8018, 0.0828, 0.7374], ["O", 0.9275, 0.3438, 0.9436], ["O", 0.9807, 0.8235, 0.5561], ["Al", 0.6879, 0.7697, 0.6704], ["O", 0.1115, 0.7978, 0.6324], ["Zr", 0.8062, 0.4809, 0.6908], ["O", 0.1249, 0.0199, 0.4915], ["Zr", 0.4118, 0.3194, 0.9073], ["O", 0.1848, 0.6866, 0.5096], ["O", 0.2482, 0.0268, 0.5964], ["Zr", 0.8819, 0.3644, 0.7941], ["O", 0.494, 0.8192, 0.7639], ["Zr", 0.1712, 0.1134, 0.6601], ["Zr", 0.4503, 0.3351, 0.6761]]}, "definitions": "The barrier for holes is the channel's valence edge less the insulator's, and that for electrons is the insulator's conduction edge less the channel's. By our own rule, the glass's valence edge passes over one filled level for every 20 anions, which in oxides usually puts it 0.2 to 0.7 eV under the highest, and with nitrogen can put it further. Its conduction edge passes over up to as many empty levels that are spread over fewer than ten atoms.", "run_times": ["r²SCAN and HSE06 on the channel's crystal in our DFT code (8 atoms): 9 s on 16 vCPUs (AMD EPYC).", "melt, quench and vibrations of the glass with PET-MAD, 6 runs (103 atoms): 2,084 to 2,220 s each on 4 vCPUs (AMD EPYC).", "r²SCAN relaxation of the glass in our DFT code, 6 runs (103 atoms): 127 to 911 s each on 16 vCPUs (AMD EPYC, Intel Xeon).", "levels of the glass in our DFT code, once with HSE06 and twice with dielectric-dependent PBE0, 6 runs (103 atoms): 203 to 425 s each on 16 vCPUs (AMD EPYC, Intel Xeon).", "melt and quench of the insulator on the channel with PET-MAD, 10 runs (221 atoms): 503 to 1,249 s each on 16 vCPUs (AMD EPYC, Intel Xeon).", "r²SCAN relaxation of the stack in our DFT code, 10 runs (221 atoms): 75 to 328 s each on 16 vCPUs (AMD EPYC, Intel Xeon)."]}